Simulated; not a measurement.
{"formula": "BaAg2Au3", "space_group": "Cmcm", "property": "Bader charges", "method": {"name": "r²SCAN, with Bader's analysis of the density", "program": "our DFT code", "known_error": "In our tests on over 100 crystals, our DFT code's and VASP's mean charges of an element differed by 0.01 e in the median, and by about 0.3 e at most, in perchlorates, where our DFT code's match a calculation with all the electrons."}, "notes": ["Sites are numbered by element in the order of the structure's list, and are given only where an element's atoms differ by 0.05 e or more.", "A Bader charge is not an oxidation state: in a salt it's usually smaller, and in an alloy it also counts how the atoms share the space.", "Our own script averages the atoms' charges, and gives any maximum of the density on a bond between two like atoms of a non-metal or metalloid to those atoms.", "Electrons between the atoms, as in an electride, count as an atom's unless the density has a maximum there.", "The values leave out spin–orbit coupling."], "values": {"mean_charges_e": {"Ba": 1.41, "Ag": 0.04, "Au": -0.5}, "charges_of_unlike_sites_e": {"Au1": -0.43, "Au2": -0.53}, "mean_basin_volumes_Å3": {"Ba": 28.1, "Ag": 19.8, "Au": 24.9}}, "structure": {"cell": {"a": 10.898, "b": 9.426, "c": 5.545}, "sites": [["Ba", "4c", 0, 0.206, 0.25], ["Ag", "8e", 0.2775, 0, 0], ["Au", "4c", 0, 0.5669, 0.25], ["Au", "8g", 0.1896, 0.7666, 0.25]], "relaxed_in": "r²SCAN", "starting_structure": "a calculated one from the Alexandria database"}, "ground_state": {"method": "r²SCAN", "program": "our DFT code", "energy_above_hull_meV_per_atom": 39, "magnetic_order": "none"}, "run_times": {"this_property": ["Our DFT code, r²SCAN single point with Bader charges (12 atoms, 336 k-points): 16 s on 16 vCPUs (AMD EPYC)."]}}